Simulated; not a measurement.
{"formula": "Cu2ZnNiTe4", "space_group": "I-42m", "property": "band gap", "method": {"name": "HSE06, without phonons or spin–orbit coupling", "program": "dft", "known_error": "In our tests HSE06 left no gap in two magnets that are measured to have one of about 1 eV or more."}, "notes": ["The calculation keeps the crystal's symmetry, so it could miss a gap that needs orbitals or charges to order, or atoms to pair."], "caution": "The crystal's structure or ground state is in some doubt; see the notes after the results.", "structure": {"cell": {"a": 5.835, "c": 11.745}, "sites": [["Cu", "4d", 0, 0.5, 0.25], ["Zn", "2a", 0, 0, 0], ["Ni", "2b", 0, 0, 0.5], ["Te", "8i", 0.2375, 0.2375, 0.374]], "relaxed_in": "r²SCAN+rVV10", "starting_structure": "a calculated one from the Open Quantum Materials Database"}, "values": {"band_gap_eV": 0.0, "sizes_of_the_largest_moments_within_atomic_spheres_μB": {"Ni": 1.16}}, "ground_state": {"method": "r²SCAN+rVV10", "program": "dft", "energy_above_hull_meV_per_atom": 115, "band_gap_eV": 0.0, "band_gap_with_spin_orbit_eV": 0.0, "magnetic_order": "antiferromagnetic"}, "notes_on_the_results": {"notes": ["The remaining notes are on the crystal's structure and ground state.", "DFT often gives a metal weak moments that the real one lacks, so this one's may not be real.", "Against the structure on which the magnetic orders were first compared, the lowest one's relaxation strains the crystal by up to 1.6%."]}, "run_times": {"this_property": ["HSE06 single point with band energies, 2 runs (16 atoms, 75 k-points, bands at 12 k-points, spin-polarised): 3.7 to 6.0 min each on 32 vCPUs (Intel Xeon).", "PBEsol+U single point, 4 runs (16 atoms, 8 k-points, spin-polarised): 19 to 21 s each on 4 vCPUs (Intel Xeon), summing to 82 s.", "PBEsol+U search for the lowest filling of the orbitals (16 atoms, 8 k-points, spin-polarised, light settings): 16 s on 4 vCPUs (Intel Xeon).", "Together these used 5.3 vCPU-hours."]}}